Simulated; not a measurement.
{"formula": "MgRuGe", "space_group": "P4/nmm", "property": "band gap", "method": {"name": "HSE06, without phonons or spin–orbit coupling", "program": "dft", "known_error": "In our tests HSE06 closed several narrow gaps, of up to 0.3 eV, and an optical one of 0.75 eV. A zero can also be false where the real crystal has a lower symmetry."}, "values": {"band_gap_eV": 0.0}, "structure": {"origin_choice": 2, "cell": {"a": 4.149, "c": 6.004}, "sites": [["Mg", "2c", 0.25, 0.25, 0.3138], ["Ru", "2a", 0.75, 0.25, 0], ["Ge", "2c", 0.25, 0.25, 0.7735]], "relaxed_in": "r²SCAN", "starting_structure": "a calculated one, made by putting other elements into a structure from the Materials Project or the Crystallography Open Database and relaxing it with the learned potential PET-OMat"}, "ground_state": {"method": "r²SCAN", "program": "dft", "energy_above_hull_meV_per_atom": 0, "band_gap_eV": 0.0, "magnetic_order": "none"}, "run_times": {"this_property": ["HSE06 single point with band energies (6 atoms, 245 k-points, bands at 6 k-points): 61 s on 16 vCPUs (AMD EPYC)."]}}